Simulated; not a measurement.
{"subject": "Diffusion of one W adatom on Mo(110) with Pd in a quarter of its top layer", "series": ["Adatoms on Mo(110) with Pd in a quarter of its top layer, in which the adatom changes", "W adatoms on Mo(110), with a solute in a quarter of its top layer, in which the solute changes"], "substrate": "The cell has Mo₆₀Pd₄ and one adatom, in 10.89 × 10.89 Å at 109°, and is 22.2 Å high. It was cut from the bcc crystal (a = 3.143 Å in r²SCAN+rVV10), with close-packed rows along x, and its lowest 32 atoms are held. The added element's arrangement is a chosen model, p(2×2), and wasn't compared with others, such as mixed, clustered or misfitted ones. The clean slab was relaxed in each semilocal method, also from one random shake, which found nothing lower by over 0.02 eV. No other reconstruction was tried, whatever the real face does.", "method": {"r²SCAN+rVV10": "Plane-wave PAW in the DFT code, with a cutoff of 450 eV (the middle of a smooth one), 3 × 3 k-points centred on Γ, Gaussian smearing of 0.15 eV extrapolated to zero, and a dipole correction. Sites and saddles were run without spin, unless a test of each found a lower magnetic state. Each site and saddle is converged to 0.03 eV/Å on DFT's own forces, and each saddle's DFT curvature along its path is negative or nearly zero, unless a doubt says otherwise. Forces had an SCF tolerance of 1e-6 eV an atom, which is looser than the default. Each energy had the default, and the program's search for lower electronic states.", "PBEsol": "Converged in the same way at its own lattice constant (-0.4%), with a cutoff of 420 eV. Its points began at r²SCAN+rVV10's, and it had no search of its own for other sites or paths.", "RPBE": "Converged in the same way at its own lattice constant (+1.0%), with a cutoff of 420 eV. Its points began at r²SCAN+rVV10's, and it had no search of its own for other sites or paths.", "search": "The learned potential PET-MAD-S v1.6.0 and then PET-OMAD-S v1.0.0, corrected to this case's 30 r²SCAN+rVV10 points, proposed the structures. From 14 unlike places it found 2 sites and traced 4 paths between sites, and 5 exchanges with one surface atom, of which DFT followed the lowest if it came within about 0.6 eV of the hops. Every energy here is DFT's, but which sites a saddle joins, and the stability of each point in other directions, rest on that corrected potential.", "left_out": "The energies have no zero-point or thermal part, and no spin–orbit coupling. The cell is neutral, and the surface has no defects but those named."}, "known_errors": ["No measurement on a strained, capped, alloyed or partly covered metal was compared. Against 87 measured barriers on flat faces, mostly of metals, r²SCAN+rVV10's median error is 26% (0.08 eV), more often too high than too low, which misses our mark of 20%. Between cases that share an adatom or a substrate and differ by over 0.1 eV, it has the right order in 169 of 186 pairs, with a mean error of 47% of the mean difference. The measurements have errors too, and those of different laboratories sometimes differ severalfold. On the 67 that all three have, the median errors are 25% in r²SCAN+rVV10, 26% in PBEsol and 19% in RPBE.", "Against 26 measured adsorption energies of metal atoms, nearly all on metals, r²SCAN+rVV10's median error is 26% (0.53 eV; always guessing the measured median gives 15%), and it binds too strongly in 21. That misses our mark of 10%.", "A harder search from other starts, begun on another potential, was made for 24 random cases of this sort. It changed none of 31 barriers by over 0.03 eV, and 2 more had a value in only one of the searches. Rearranged structures are only met by chance, and it met one over 0.1 eV below the usual search's lowest in 1 of those cases. In one its lowest site was 1.6 eV (20%) higher.", "In 15 random cases on flat metals, two more layers with a finer k-mesh and more vacuum changed barriers by a mean of 0.01 eV (2% of their mean size) and at most 0.03 eV, and adsorption energies by a mean of 0.04 eV (1% or less of their mean size) and at most 0.14 eV. In 1 case the larger cell gave no barrier. In one more the two cells' lowest sites were unlike structures, 2.8 eV apart.", "In 11 random cases on flat metals, a wider cell changed barriers by a mean of 0.01 eV (3% of their mean size) and at most 0.07 eV, and adsorption energies by a mean of 0.04 eV (1% of their mean size) and at most 0.11 eV. In one more the two cells' lowest sites were unlike structures, 1.1 eV apart."], "meanings": "An adsorption energy is from the clean slab and the free atom, and is negative where the atom binds. A barrier for hopping is the highest saddle on the lowest route that was found from the adatom's lowest site to a copy of it, less that site's energy. A structure counts as rearranged, and not as a site, if an atom of the slab has left its place, or if the adatom lies over 2 Å below where it would touch the slab from above (by covalent radii). In an exchange the adatom takes a surface atom's place, and that atom becomes the adatom. Its barrier also counts from the lowest site.", "energies_eV": {"barrier for hopping, in the easiest direction": {"r²SCAN+rVV10": 1.289, "PBEsol": 1.315, "RPBE": 1.346}, "barrier for exchange with a surface atom": {"r²SCAN+rVV10": 0.95, "PBEsol": 0.925, "RPBE": 0.838}, "adsorption energy": {"r²SCAN+rVV10": -6.409, "PBEsol": -7.301, "RPBE": -6.015}, "energy after an exchange, from the adatom's lowest site": {"r²SCAN+rVV10": -2.215}}, "agreement_between_methods": ["The barrier for hopping spans 0.057 eV among these 3 methods, or 4% of their mean size.", "The adsorption energy spans 1.286 eV among these 3 methods, or 20% of their mean size.", "Of the easiest hop and exchange, exchange is lower in r²SCAN+rVV10, PBEsol and RPBE.", "They agree on the sign of each energy that more than one of them gives."], "rates_per_second": {"about": "At 25, 100, 250 and 400 °C, for crossing one copy of that saddle from the site that its barrier counts from, by transition-state theory with no tunnelling or recrossing. Every method takes r²SCAN+rVV10's prefactors, which treat the adatom alone, on a held slab, as a quantum harmonic oscillator. The prefactors haven't been checked against measurements, and an error of 0.1 eV in a barrier changes a rate 49-fold at 25 °C and 5.6-fold at 400 °C.", "hopping, in the easiest direction": {"prefactor": "1.7e12, 1.7e12, 1.7e12, 1.7e12 (from vibrations of 1.9, 3.2 and 5.6 THz at the site, and 3.5 and 5.5 THz across the saddle)", "r²SCAN+rVV10": "2.8e-10, 6.8e-6, 6.7e-1, 3.9e2", "PBEsol": "1.0e-10, 3.0e-6, 3.7e-1, 2.5e2", "RPBE": "3.1e-11, 1.2e-6, 1.9e-1, 1.5e2", "fastest_over_slowest": "9.2, 5.9, 3.5, 2.7"}, "exchange with a surface atom": {"prefactor": "1.7e12, 1.7e12, 1.7e12, 1.7e12 (assumed to be that for hopping in the easiest direction, so these rates may be tenfold off or more)", "r²SCAN+rVV10": "1.5e-4, 2.6e-1, 1.2e3, 1.3e5", "PBEsol": "4.0e-4, 5.6e-1, 2.1e3, 2.1e5", "RPBE": "1.2e-2, 8.4e0, 1.5e4, 9.3e5", "fastest_over_slowest": "78, 33, 12, 6.9"}}, "routes_in_r²SCAN+rVV10": {"barrier for hopping, in the easiest direction": "Routes of this height span the whole plane. On the corrected potential one of them has 2 moves, of 2.9 and 2.6 Å, and advances by (1.8, -5.1) Å.", "barrier for exchange with a surface atom": "On the corrected potential the Pd atom that is pushed out ends 3.3 Å from where the adatom was."}, "sites_and_saddles_in_r²SCAN+rVV10": {"lowest site": {"place": "a long bridge (the lattice's own site)", "nearest_neighbours_A": "2 Mo at 2.35, 1 Pd at 2.74, 1 Mo at 2.80", "height_over_the_clean_slab's_outermost_atom_A": 1.68, "most_displaced_atom_of_the_slab": "Pd, by 0.24 Å", "adatom's_Bader_charge_e": -0.05, "adatom's_Hirshfeld_moment_muB": 0.0, "change_in_the_work_function_eV": -0.34, "atoms_around_the_adatom_A": "W 0.00 0.00 0.00; Mo 0.96 1.21 -1.76; Mo -0.82 -1.31 -1.76; Pd 1.90 -1.34 -1.44; Mo -1.79 1.26 -1.74; Mo 0.09 -0.06 -3.92; Pd -3.55 -1.38 -1.69; Pd 0.12 3.81 -1.69"}, "saddle of the hop": {"energy_over_the_lowest_site_eV": 1.289, "place": "a short bridge", "nearest_neighbours_A": "1 Mo at 2.24, 1 Pd at 2.42", "height_over_the_clean_slab's_outermost_atom_A": 1.69, "most_displaced_atom_of_the_slab": "Pd, by 0.33 Å", "adatom's_Bader_charge_e": 0.07, "adatom's_Hirshfeld_moment_muB": 0.0, "change_in_the_work_function_eV": -0.38, "adatom's_rough_share_of_the_motion_along_the_path": 0.81, "atoms_around_the_adatom_A": "W 0.00 0.00 0.00; Mo 1.42 -0.14 -1.72; Pd -1.65 -0.14 -1.77; Mo 0.45 2.38 -1.73; Mo -0.33 -2.49 -1.70; Mo -2.18 2.53 -1.77; Mo 2.34 -2.77 -1.79; Mo -0.39 1.14 -3.92; Mo 0.45 -1.43 -3.91"}, "saddle of the exchange": {"energy_over_the_lowest_site_eV": 0.95, "nearest_neighbours_A": "1 Mo at 2.40, 1 Mo at 2.48, 1 Mo at 2.49, 1 Pd at 2.51", "height_over_the_clean_slab's_outermost_atom_A": 1.31, "most_displaced_atom_of_the_slab": "Pd, by 1.52 Å, with its neighbours 1 W at 2.51, 1 Mo at 2.60, 1 Mo at 2.61, 1 Mo at 2.67 Å", "adatom's_Bader_charge_e": -0.03, "adatom's_Hirshfeld_moment_muB": 0.0, "change_in_the_work_function_eV": -0.08, "adatom's_rough_share_of_the_motion_along_the_path": 0.35, "atoms_around_the_adatom_A": "W 0.00 0.00 0.00; Mo -1.09 -1.54 -1.49; Mo -1.62 1.28 -1.37; Mo 1.76 -1.11 -1.37; Pd 1.46 2.04 -0.13; Mo -0.01 -0.02 -3.54; Mo 0.01 3.76 -1.45; Mo 3.56 1.26 -1.45"}, "end of the exchange": {"energy_over_the_lowest_site_eV": -2.215, "nearest_neighbours_A": "1 Pd at 2.54, 2 Mo at 2.61, 2 Mo at 2.66, 1 Mo at 2.70, 1 Mo at 2.74, 2 Mo at 3.08, 1 Mo at 3.10", "height_over_the_clean_slab's_outermost_atom_A": -0.03, "most_displaced_atom_of_the_slab": "Pd, by 2.46 Å, with its neighbours 1 W at 2.54, 1 Mo at 2.58, 2 Mo at 2.85 Å", "place": "in the place of the atom that it pushed out", "adatom's_Bader_charge_e": 0.02, "adatom's_Hirshfeld_moment_muB": 0.0, "change_in_the_work_function_eV": -0.15, "atoms_around_the_adatom_A": "W 0.00 0.00 0.00; Pd 0.98 1.39 1.88; Mo 0.88 -2.46 -0.06; Mo -2.61 0.01 -0.06; Mo 2.66 0.08 -0.02; Mo -0.81 2.53 -0.02; Mo -0.88 -1.24 -2.23; Mo 0.96 1.36 -2.18; Mo 1.83 -1.19 -2.17; Mo -1.74 1.33 -2.17; Mo -1.79 -2.53 -0.09; Mo 1.95 2.76 -0.09"}, "other site 1": {"energy_over_the_lowest_site_eV": 0.082, "place": "a long bridge (the lattice's own site)", "nearest_neighbours_A": "1 Mo at 2.40, 1 Pd at 2.48, 1 Mo at 2.54, 1 Mo at 2.55", "height_over_the_clean_slab's_outermost_atom_A": 1.5, "most_displaced_atom_of_the_slab": "Pd, by 0.37 Å", "adatom's_Bader_charge_e": 0.01, "adatom's_Hirshfeld_moment_muB": 0.0, "change_in_the_work_function_eV": -0.35, "atoms_around_the_adatom_A": "W 0.00 0.00 0.00; Mo 1.00 1.42 -1.65; Pd -1.18 -1.67 -1.41; Mo 1.61 -1.27 -1.51; Mo -1.74 1.09 -1.51; Mo -0.07 -0.10 -3.72; Mo 3.67 1.20 -1.59; Mo -0.09 3.87 -1.59"}}, "clean_surface": {"work_function_eV": {"r²SCAN+rVV10": 4.67, "PBEsol": 4.67, "RPBE": 4.4}, "top_layer's_d_band_centre_from_the_Fermi_level_eV": {"r²SCAN+rVV10": {"Mo": -0.23, "Pd": -2.75}}}, "free_atom": {"moment_muB": {"r²SCAN+rVV10": 6.0, "PBEsol": 6.0, "RPBE": 6.0}, "note": "Each is that method's lowest state, while the real atom has 4 unpaired electrons (by ASE's table)."}, "run_times": ["r²SCAN+rVV10 relaxation of a bulk metal in the DFT code (1 atoms): 9 s on 8 vCPUs (AMD EPYC).", "r²SCAN+rVV10 relaxation of a clean slab (64 atoms): 507 s on 16 vCPUs (AMD EPYC).", "search for sites and paths on the learned potential PET-MAD-S v1.6.0 (65 atoms): 390 s on 8 vCPUs (AMD EPYC).", "r²SCAN+rVV10 single points that steer the search in the DFT code, 7 runs (65 atoms): 12 to 23 s each on one H100.", "search for sites and paths on the learned potential PET-OMAD-S v1.0.0, corrected to the DFT points so far, 4 runs (65 atoms): 203 to 311 s each on 8 vCPUs (AMD EPYC, Intel Xeon).", "r²SCAN+rVV10 points that settle a minimum, and its search for lower states, in the DFT code, 3 runs (65 atoms): 37 to 41 s each on one H100.", "r²SCAN+rVV10 points that settle a saddle, and its search for lower states, in the DFT code, 2 runs (65 atoms): 48 to 80 s each on one H100.", "r²SCAN+rVV10 single point of a clean slab, with the search for lower states, in the DFT code (64 atoms): 923 s on 16 vCPUs (Intel Xeon).", "r²SCAN+rVV10 states of a free atom in the DFT code (1 atoms): 31 s on 8 vCPUs (AMD EPYC).", "r²SCAN+rVV10 single points for the adatom's vibrations in the DFT code, 2 runs (65 atoms): 20 to 30 s each on one H100.", "PBEsol relaxation of a bulk metal in the DFT code (1 atoms): 7 s on 8 vCPUs (AMD EPYC).", "PBEsol relaxation of a clean slab, 2 runs (64 atoms): 37 to 362 s each on 16 vCPUs (AMD EPYC).", "PBEsol single point of a clean slab, with the search for lower states, in the DFT code (64 atoms): 513 s on 16 vCPUs (Intel Xeon).", "PBEsol states of a free atom in the DFT code (1 atoms): 13 s on 8 vCPUs (AMD EPYC).", "PBEsol points that settle a minimum, and its search for lower states, in the DFT code, 2 runs (65 atoms): 24 to 31 s each on one H100.", "PBEsol points that settle a saddle, and its search for lower states, in the DFT code, 2 runs (65 atoms): 30 to 41 s each on one H100.", "RPBE relaxation of a bulk metal in the DFT code (1 atoms): 7 s on 8 vCPUs (AMD EPYC).", "RPBE relaxation of a clean slab, 2 runs (64 atoms): 53 to 408 s each on 16 vCPUs (AMD EPYC, Intel Xeon).", "RPBE single point of a clean slab, with the search for lower states, in the DFT code (64 atoms): 373 s on 16 vCPUs (AMD EPYC).", "RPBE states of a free atom in the DFT code (1 atoms): 13 s on 8 vCPUs (AMD EPYC).", "RPBE points that settle a minimum, and its search for lower states, in the DFT code, 2 runs (65 atoms): 43 to 44 s each on one H100.", "RPBE points that settle a saddle, and its search for lower states, in the DFT code, 2 runs (65 atoms): 34 to 35 s each on one H100."]}